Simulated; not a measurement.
{"formula": "C13H15CuN3O6S", "space_group": "P-1", "property": "relaxed structure and formation energy", "method": {"name": "r²SCAN+rVV10", "program": "dft", "known_error": "On molecular and organic crystals with hydrogen in our tests, none with a Hubbard U, it put 14 formation energies 0.1 eV per atom below their measured enthalpies, and made volumes 5% too small, on average. Its competing phases and elements may have used any of our builds. Put on one zero, their energies agreed within 0.13 meV per atom in nine of ten, but about one magnetic run in fifty ended in another state."}, "notes": ["The hull is built from a list of measured and predicted phases of these elements, in the same method. Most of those were relaxed by a learned potential and then loosely by DFT, which in a few left the potential's cell as it was.", "In our tests the cohesive energies of 22 transition metals missed by 0.4 eV per atom on average, and a compound carries its elements' errors in proportion.", "The formation energy leaves out zero-point energy, which matters with so much hydrogen, and in our tests those of compounds rich in N–H bonds lay 0.06 to 0.19 eV per atom below their measured enthalpies.", "The cohesive energy is relative to free atoms, and not to free molecules.", "An organic compound can lie far above the hull and still keep, since its bonds change only over high barriers.", "The groups are judged by their atoms' distances, and leave out bonds to metals.", "A label such as N1 counts that element's sites, in the structure's order.", "The formation energy is relative to N₂ molecules, H₂ molecules, fcc Cu, graphite, O₂ molecules and orthorhombic S₈.", "Our list of phases has no other structure of this formula, so none was compared.", "r²SCAN binds monovalent Cu in oxides too weakly against divalent Cu and the metal, by about 0.1 eV for each Cu atom in our test against measurement. So it makes Cu₂O unstable against CuO and Cu, though the real one is stable.", "Without a U, the gap in r²SCAN+rVV10 of a compound with moments on an open d shell can be several times too narrow.", "r²SCAN+rVV10 can choose the wrong magnetic order, or give one to a crystal that really has none."], "caution": "Some of these results are doubtful; see the notes after them.", "structure": {"cell": {"a": 6.817, "b": 9.433, "c": 11.304, "alpha": 80.96, "beta": 80.84, "gamma": 86.3}, "sites": [["N", "2i", 0.1544, 0.2399, 0.4245], ["N", "2i", 0.1912, 0.3511, 0.1558], ["N", "2i", 0.2648, 0.6032, 0.1975], ["H", "2i", 0.0165, 0.2036, 0.4238], ["H", "2i", 0.0404, 0.2351, 0.6105], ["H", "2i", 0.0892, 0.074, 0.0278], ["H", "2i", 0.1057, 0.1445, 0.2264], ["H", "2i", 0.1694, 0.253, 0.8403], ["H", "2i", 0.253, 0.1596, 0.3997], ["H", "2i", 0.2629, 0.497, 0.8612], ["H", "2i", 0.2845, 0.7299, 0.3263], ["H", "2i", 0.333, 0.697, 0.8946], ["H", "2i", 0.3624, 0.9497, 0.1767], ["H", "2i", 0.3523, 0.5933, 0.6704], ["H", "2i", 0.3822, 0.9312, 0.9532], ["H", "2i", 0.3999, 0.2303, 0.6643], ["H", "2i", 0.4296, 0.7424, 0.6912], ["H", "2i", 0.4777, 0.1691, 0.5227], ["Cu", "2i", 0.2181, 0.4204, 0.3085], ["C", "2i", 0.1341, 0.1805, 0.0321], ["C", "2i", 0.1428, 0.2197, 0.1442], ["C", "2i", 0.1756, 0.2651, 0.5478], ["C", "2i", 0.1779, 0.2805, 0.9287], ["C", "2i", 0.1986, 0.4251, 0.5515], ["C", "2i", 0.2284, 0.417, 0.9404], ["C", "2i", 0.2333, 0.4494, 0.0557], ["C", "2i", 0.2769, 0.5916, 0.0794], ["C", "2i", 0.2955, 0.729, 0.2298], ["C", "2i", 0.3218, 0.7083, 0.9893], ["C", "2i", 0.352, 0.1787, 0.5946], ["C", "2i", 0.3387, 0.8504, 0.1452], ["C", "2i", 0.3519, 0.8392, 0.023], ["O", "2i", 0.1518, 0.0226, 0.7777], ["O", "2i", 0.2009, 0.9325, 0.5829], ["O", "2i", 0.1948, 0.4633, 0.652], ["O", "2i", 0.2204, 0.5098, 0.4511], ["O", "2i", 0.4793, 0.9299, 0.6943], ["O", "2i", 0.4469, 0.6384, 0.7087], ["S", "2i", 0.2886, 0.0019, 0.6681]], "relaxed_in": "r²SCAN+rVV10", "before_relaxation": {"source": "a measured one from the Crystallography Open Database", "space_group": "P-1", "cell": {"a": 7.093, "b": 9.522, "c": 11.4, "alpha": 80.36, "beta": 81.18, "gamma": 85.6}, "sites": [["N", "2i", 0.1364, 0.2485, 0.4329], ["N", "2i", 0.191, 0.3529, 0.1604], ["N", "2i", 0.2714, 0.6015, 0.2009], ["H", "2i", 0.0118, 0.2365, 0.4327], ["H", "2i", 0.0525, 0.2433, 0.6103], ["H", "2i", 0.0927, 0.0981, 0.033], ["H", "2i", 0.1177, 0.1537, 0.2162], ["H", "2i", 0.1694, 0.2597, 0.8598], ["H", "2i", 0.2037, 0.1697, 0.4132], ["H", "2i", 0.2529, 0.4867, 0.8794], ["H", "2i", 0.3036, 0.7323, 0.3119], ["H", "2i", 0.3245, 0.6971, 0.9146], ["H", "2i", 0.3707, 0.9286, 0.1691], ["H", "2i", 0.377, 0.605, 0.683], ["H", "2i", 0.3813, 0.9118, 0.9686], ["H", "2i", 0.3894, 0.2271, 0.6525], ["H", "2i", 0.429, 0.714, 0.685], ["H", "2i", 0.4331, 0.1697, 0.5296], ["Cu", "2i", 0.2203, 0.4191, 0.3136], ["C", "2i", 0.1308, 0.1879, 0.0382], ["C", "2i", 0.143, 0.222, 0.1481], ["C", "2i", 0.1676, 0.2702, 0.554], ["C", "2i", 0.1739, 0.2837, 0.9351], ["C", "2i", 0.1963, 0.4288, 0.5547], ["C", "2i", 0.2245, 0.4184, 0.9472], ["C", "2i", 0.2323, 0.4504, 0.0609], ["C", "2i", 0.2785, 0.5911, 0.0836], ["C", "2i", 0.3068, 0.7256, 0.2311], ["C", "2i", 0.3198, 0.7056, 0.9951], ["C", "2i", 0.3354, 0.1789, 0.5979], ["C", "2i", 0.3476, 0.843, 0.1463], ["C", "2i", 0.3539, 0.8329, 0.0272], ["O", "2i", 0.146, 0.0281, 0.7784], ["O", "2i", 0.1915, 0.9367, 0.5905], ["O", "2i", 0.1943, 0.4669, 0.6522], ["O", "2i", 0.2204, 0.5093, 0.4532], ["O", "2i", 0.455, 0.9336, 0.6994], ["O", "2i", 0.4569, 0.6417, 0.7011], ["S", "2i", 0.2745, 0.005, 0.6726]]}}, "values": {"formation_energy_eV_per_atom": -0.378, "energy_above_hull_meV_per_atom": 196, "cohesive_energy_eV_per_atom": 4.84, "band_gap_eV": 1.9, "gap_is_direct": false, "least_direct_gap_eV": 2.01, "density_g_per_cm3": 1.9, "volume_Å3_per_atom": 9.08, "magnetic_order": "ferromagnetic", "kind_of_order_is_decided_in_this_method": false, "net_moment_μB_per_formula_unit": 1.0, "covalent_groups_of_non_metals_per_formula_unit": {"C3H5NO5S": 1, "C10H8N2": 1, "H2O": 1}, "dimensions_of_bonding": 0, "is_polar": false, "nearest_neighbours_Å": {"H–O": 0.97, "N–H": 1.02, "H–C": 1.08, "C–O": 1.24, "N–C": 1.33, "O–S": 1.46, "Cu–O": 1.94}, "neighbours": {"N1": "2 H at 1.02 Å (106° apart), 1 C at 1.48 Å and 1 Cu at 2.01 Å (C–N–Cu 109°)", "N2 and N3": "2 C at 1.33 to 1.35 Å (119 to 120° apart) and 1 Cu at 1.98 Å", "H1 and H6": "1 N at 1.02 Å, facing 1 O at 2.04 to 2.15 Å (N–H···O 156 to 160°)", "H2, H3, H4, H5, H7, H8, H9, H10, H12, H13 and H15": "1 C at 1.08 to 1.09 Å", "H11": "1 O at 0.98 Å, facing 1 O at 1.74 Å (O–H···O 157°)", "H14": "1 O at 0.97 Å, facing 1 O at 1.83 Å (O–H···O 157°)", "Cu": "2 O at 1.94 and 2.30 Å and 3 N (2 at 1.98 and 1 at 2.01 Å) [CuO₂N₃ square pyramid]", "C1, C4, C6, C10, C12 and C13": "1 H at 1.08 Å and 2 C at 1.39 Å (C–C–C 119°)", "C2 and C9": "1 H at 1.08 Å, 1 N at 1.33 Å and 1 C at 1.39 Å (N–C–C 122°)", "C3": "1 H at 1.09 Å, 1 N at 1.48 Å and 2 C at 1.53 and 1.54 Å", "C5": "2 O at 1.24 and 1.28 Å (124° apart) and 1 C at 1.54 Å", "C7 and C8": "1 N at 1.35 Å and 2 C at 1.39 to 1.47 Å", "C11": "2 H at 1.09 Å (109° apart), 1 C at 1.53 Å and 1 S at 1.79 Å (C–C–S 113°)", "O1, O2 and O5": "1 S at 1.46 to 1.48 Å", "O3": "1 C at 1.24 Å", "O4": "1 C at 1.28 Å and 1 Cu at 1.94 Å (C–O–Cu 115°)", "O6": "2 H at 0.97 and 0.98 Å (109° apart) and 1 Cu at 2.30 Å", "S": "3 O (1 at 1.46, 1 at 1.47 and 1 at 1.48 Å) and 1 C at 1.79 Å"}, "lowest_mixture_of_other_formulas": [{"formula": "(NH4)2CO3·H2O", "space_group": "Pnma", "share_of_atoms": 0.654, "formation_energy_eV_per_atom": -0.855, "structure_is_from": "OQMD"}, {"formula": "C", "share_of_atoms": 0.295}, {"formula": "CuS", "space_group": "R-3m", "share_of_atoms": 0.051, "formation_energy_eV_per_atom": -0.291, "structure_is_from": "our own calculations"}], "energy_above_that_mixture_meV_per_atom": 196}, "measured": ["Measured at an unlisted temperature: a = 7.093 Å, b = 9.522 Å, c = 11.400 Å, α = 80.36°, β = 81.18° and γ = 85.60° (Polyhedron, 2010; COD 1512982). The relaxed volume is 5.5% smaller. In the measured cell, the relaxed fractional coordinates put every atom but H within 0.18 Å of its measured place, and every H within 0.38 Å. A measured place of H is often rough, above all where it was found with X-rays, which hardly see H and put it too near the atom that it is bonded to."], "notes_on_the_results": {"notes": ["DFT reaches this structure both by itself and after a learned potential has taken the relaxation's first steps. No distortion of lower symmetry was looked for, except any that an order of spins or orbitals brings, so the crystal may be unstable against one.", "The lowest orders that were compared lie within 1 meV per magnetic atom of each other, so in this method the crystal would order only below about 10 K, if at all, unless other pairs of spins couple more strongly.", "Its volume ends 5% smaller than in the measured structure from which it began. The calculation leaves out thermal and zero-point expansion.", "The strongest bonds, judged by their lengths, form separate CuC₁₃O₆N₃H₁₅S groups, and the shortest contact between those is H–O at 1.74 Å. Between atoms other than H it is O–O at 2.67 Å.", "The CuS in the mixture lies 8 meV per atom below a measured form, which is in space group P6_3/mmc (COD 9009723).", "The magnetic order is undecided, since the lowest states are too close to rank with confidence.", "The band gap runs from the top of the valence bands at the zone-boundary point k = (0, 0.5, 0.5) in the majority spin to the bottom of the conduction bands at a point near k = (0.22, −0.28, 0.11) in the other. The least direct gap within one spin lies at the zone-boundary point k = (0.5, 0.5, 0.5). Here k is in the reciprocal axes of the conventional cell."]}, "run_times": {"relaxation_and_ground_state": ["The learned potential PET-MAD, first guess at the structure, which DFT may not use (78 atoms): 56 s on 4 vCPUs (AMD EPYC).", "r²SCAN+rVV10 single point, 24 runs: from 4 s (78 atoms, 12 k-points, light settings) to 26 s (156 atoms, 6 k-points, spin-polarised, light settings) on 16 vCPUs, summing to 6.8 min.", "r²SCAN+rVV10 relaxation, 5 runs (78 atoms, spin-polarised): from 20 s (18 k-points, 2 steps) to 82 s (60 k-points, 2 steps) on 16 vCPUs, summing to 3.9 min.", "r²SCAN+rVV10 single point with band energies, 2 runs (78 atoms, 60 k-points, spin-polarised): 91 s (bands at 84 k-points) and 97 s (bands at 70 k-points) on 16 vCPUs (Intel Xeon).", "Together these used 3.8 vCPU-hours."]}}